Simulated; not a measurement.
{"formula": "Bi2ZnO4", "space_group": "C2/m", "property": "electric field gradients and quadrupole couplings", "method": {"name": "r²SCAN", "program": "dft", "known_error": "In our tests on 74 crystals, 83 quadrupole couplings of various elements lay typically 10% from the measured ones, and within 25% four times in five, though small ones can be far off."}, "notes": ["The gradients are for atoms at rest. Vzz is the tensor's principal value of largest size. A coupling is the size of eQVzz/h, for the isotope's tabulated quadrupole moment Q (Stone, IAEA, INDC(NDS)-0833, 2021, and for Bi arXiv:2503.19488). A site's number counts its element's sites in the structure's order. The gradients are calculated with harder PAW data than usual, which can change the gradients at elements other than Bi by about a tenth.", "Spin–orbit coupling is left out, which can move the gradients at and beside Bi. In our tests it moved some heavy elements' by next to nothing, and Bi's in Bi₂Se₃ by over half.", "The remaining notes are on the crystal's structure and ground state.", "The gap of an oxide of Zn, Cd, In or tetravalent Sn in r²SCAN is often half the real one."], "caution": "The crystal's structure or ground state is in some doubt; see the notes after the results.", "structure": {"cell": {"a": 10.321, "b": 3.416, "c": 6.657, "beta": 116.09}, "sites": [["Bi", "4i", 0.2024, 0, 0.7278], ["Zn", "2a", 0, 0, 0], ["O", "4i", 0.1691, 0, 0.2997], ["O", "4i", 0.376, 0, 0.0575]], "relaxed_in": "r²SCAN", "starting_structure": "a calculated one from the Materials Project"}, "values": {"sites": {"Bi": {"Vzz_1e21_V_per_m2": -61.4, "asymmetry": 0.36, "Vzz_axis": "at 21° to its shortest bond (to O)", "isotope": "209Bi", "quadrupole_coupling_size_MHz": 626, "highest_NQR_line_MHz": 103}, "Zn": {"Vzz_1e21_V_per_m2": -9.36, "asymmetry": 0.49, "isotope": "67Zn", "quadrupole_coupling_size_MHz": 27.6, "highest_NQR_line_MHz": 7.94}, "O1": {"Vzz_1e21_V_per_m2": -4.04, "asymmetry": 0.28, "isotope": "17O", "quadrupole_coupling_size_MHz": 2.5, "highest_NQR_line_MHz": 0.738}, "O2": {"Vzz_1e21_V_per_m2": 4.05, "asymmetry": 0.36, "isotope": "17O", "quadrupole_coupling_size_MHz": 2.51, "highest_NQR_line_MHz": 0.733}}}, "ground_state": {"method": "r²SCAN", "program": "dft", "energy_above_hull_meV_per_atom": 61, "magnetic_order": "none"}, "notes_on_the_results": {"notes": ["By Löwdin's projections, Bi's p orbital along the axis of Vzz holds 0.72 electrons, and the two across it 0.54 each on average. These counts move charge from anions to cations, so they compare only between sites with like neighbours, and to about 0.03 electron. In our tests an imbalance of under 0.2 electron followed the gradient poorly.", "The remaining notes are on the crystal's structure and ground state.", "The crystal's relaxation began in space group P-1 with 14 atoms in the primitive cell, and ended within 0.03 Å of the higher symmetry of space group C2/m.", "Another structure of this formula, one built by analogy with a form of ZnSb₂O₄, in space group P4_2/mbc, lies 12 meV per atom below the crystal."]}, "run_times": {"this_property": ["r²SCAN single point with electric field gradients (7 atoms, 432 k-points, 800 eV cutoff): 25 s on 4 vCPUs (AMD EPYC).", "r²SCAN single point (7 atoms, 432 k-points): 14 s on 4 vCPUs (AMD EPYC).", "Together these used 2.6 vCPU-minutes."]}}